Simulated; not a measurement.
{"formula": "Li4SrP2", "space_group": "R-3m", "property": "point defect", "of": {"defect": "interstitial Sr"}, "method": {"name": "HSE06 supercell at one k-point, with the atoms held where r²SCAN left them after a search in PBEsol, and corrected for its size", "program": "VASP 6.6.1, with our DFT code for the band gap and the permittivities, and pydefect 0.10.1 for the correction"}, "notes": ["Charges from +2 to 0 were calculated, in a supercell of 49 atoms whose images lie 10.2 Å apart. There, at one mean-value k-point, away from Γ, VASP relaxed seven defect structures with PBEsol, and then, with r²SCAN, the best at each charge that the defect held. A relaxation stops, often at its first step in the second functional, once it is predicted to gain under 4 meV more in the first or 8 meV in the second, and that gain is counted. One that runs out of steps may have up to 50 meV left. The size correction (after Kumagai and Oba) uses a static permittivity of 13.2 to 17.6 by axis.", "Only its likeliest places were calculated, so a lower one may have been missed. Only the nearest neighbours are listed, so longer bonds may be left out.", "The remaining notes are on the crystal's structure and ground state.", "The gap in r²SCAN is typically 20 to 30% too narrow, by our tests."], "caution": "Some of these results are doubtful; see the notes after them.", "values": {"host_band_gap_eV": 1.65, "stable_charges": [2, 1, 0], "further_charges_may_be_stable": true, "transition_levels": [{"charges": "+2/+1", "above_valence_band_eV": null, "below_conduction_band_eV": null}, {"charges": "+1/0", "above_valence_band_eV": null, "below_conduction_band_eV": null}]}, "structure": {"cell": {"a": 4.284, "c": 23.526}, "sites": [["Li", "6c", 0, 0, 0.1377], ["Li", "6c", 0, 0, 0.4298], ["Sr", "3a", 0, 0, 0], ["P", "6c", 0, 0, 0.2458]], "relaxed_in": "r²SCAN", "starting_structure": "a calculated one from the Materials Project"}, "ground_state": {"method": "r²SCAN", "program": "our DFT code", "energy_above_hull_meV_per_atom": 0, "magnetic_order": "none"}, "notes_on_the_results": {"notes": ["VASP then ran HSE06 on three of the defect's structures and on the perfect cell, with the atoms held. Those are the states that were stable in r²SCAN or might become so, and the hybrid hasn't tested any other charge. The valence-band top is the perfect cell's highest level, moved by r²SCAN's step from its k-point to the true top, and the gap of 1.7 eV is HSE06's by our DFT code.", "A carrier is widely spread in the hybrid. In so small a cell its exchange with itself and the size correction then make its level too deep, so that isn't settled.", "As the Fermi level rises through the gap, the defect's charge goes from +2 to +1, then 0. (+2/+1) isn't settled, and came out 1.35 eV above the valence-band top and 0.30 eV below the conduction-band bottom. (+1/0) isn't settled: at a charge of 0, a further electron may well be held like the one before it, but this method can't show by how much. It isn't known whether the defect can turn negative.", "Counting from the valence-band top, the study from r²SCAN's energies, in the same gap, has (+2/+1) at 1.38 eV; (+1/0) not settled.", "At a charge of +2, it has 4 P at 2.81 to 2.96 Å, 4 Li at 3.09 to 3.38 Å and 3 Sr at 3.12 Å, and one Li atom has moved 1.8 Å away from it. At a charge of +1, with one unpaired electron, it has 4 P at 2.81 to 2.99 Å, 4 Li at 3.08 to 3.39 Å and 3 Sr at 3.11 to 3.14 Å, and one Li atom has moved 1.8 Å away from it.", "At a charge of +1 a carrier has a wide orbital, which in so small a cell gains up to 0.15 eV too much by exchange with itself, so it may be bound that much less.", "These further numbers aren't settled. By HSE06's own states, at +2, +1 and 0, (+1/0) lies 0.06 eV inside the conduction band. The energy of so spread an electron depends on the cell. At its one k-point, the perfect crystal's lowest empty level lies 0.39 eV above the conduction-band bottom, and the electron gains up to 0.15 eV by exchange with itself."], "on_the_method": {"known_error": "This sort of defect wasn't checked systematically, but donors' levels deeper than 0.1 eV were 0.3 eV from measured ones on average, and anion vacancies' 0.5 eV."}}, "run_times": {"this_property": ["Our DFT code, r²SCAN single point (7 atoms, 81 k-points): 5 s on 4 vCPUs (AMD EPYC).", "Our DFT code, HSE06 single point with band energies (7 atoms, 196 k-points, bands at 1 k-point): 28 s on 16 vCPUs (Intel Xeon).", "Our DFT code, r²SCAN single point with band energies (7 atoms, 196 k-points, bands at 4 k-points): 3 s on 4 vCPUs (AMD EPYC).", "Our DFT code, r²SCAN DFPT Γ-point phonons, permittivity and Born charges with their ground state (7 atoms, 196 k-points, further k-points of its own for the field's response): 18 s on 16 vCPUs (AMD EPYC).", "pydefect, finite-size charge corrections, 9 runs: 2 to 3 s each on 4 vCPUs (Intel Xeon), summing to 19 s.", "Its runs, timed or not, include those on the perfect crystal, and the semilocal search for the defect's structures."]}}